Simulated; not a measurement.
{"step": "SiCl3* → SiCl2* + Cl*", "face": "Cu(111)", "about": "Part of a network of reactions for the thermal atomic layer deposition of Cu on itself. The slab was cut from the crystal at rev-vdW-DF2's lattice (a = 3.608 Å), and is 6.2 Å thick, with its lowest 50% of atoms held. In rev-vdW-DF2's tests of this slab with Cl, CO and an adatom, a finer k-mesh than the energies' moved an energy of adsorption by up to 0.02 eV (1.4%), a wider cell (where the site was the same) by 0.03 eV (2.2%), and more held layers by 0.04 eV (3.0%), where the percentages are of those energies' mean size.", "method": "Plane-wave PAW DFT in our DFT code. rev-vdW-DF2 made the structures and vibrations, from starts that learned potentials proposed, and r²SCAN+rVV10, optB88-vdW and RPBE are single points on those structures. optB88-vdW is close kin to rev-vdW-DF2, so their agreement shows little, and RPBE has no dispersion, so it binds large fragments too weakly. A star marks what is adsorbed. Each fragment is alone in its cell on a clean face, where a film that grows is crowded and rough. Energies are electronic, with no zero-point energy unless they say so. The slab is Cu64, with its lowest 32 atoms held, in a cell of 0.90 nm² by 22.5 Å, with a dipole correction. Its k-mesh is 2×2 shifted for structures and 4×4 shifted for energies, which are extrapolated from a Gaussian smearing of 0.2 eV. Each energy had a search for lower electronic states. rev-vdW-DF2's also tested for a magnet, and the other methods have spin only where it found one. Wavenumbers are with the slab held still, so by the reduced mass the stretch of a bond to one of its atoms is too low, by up to about half where that atom is much the lighter. Reactants and products are each at their lowest found, and apart, from runs that aren't among those timed here. Atoms count as bonded within 1.22 times the sum of their covalent radii plus 0.1 Å, and hollows of different stacking aren't told apart.", "search": "The learned potential PET-MAD began 18 scans and 40 guesses with the bonds half made, and refined the lowest, which it also tried at 24 other places. Another learned potential climbed from 32 copies of the lowest tops. DFT tried 3 of the lowest paths, and a lower one may exist. Moves between sites and conformers are taken to be faster than the step. One calculator jumped between all these structures, which is the likely cause of any warning on its trajectory's energy.", "known_errors": ["Against 15 barriers of small molecules on Ru, Rh, Ir and NiAl, derived from measurements (three are those of functionals that match molecular beams, one of them RPBE), the mean absolute error was 0.41 eV (46% of the mean size) in rev-vdW-DF2, 0.50 (55%) in r²SCAN+rVV10, 0.35 (39%) in optB88-vdW and 0.16 (18%) in RPBE. On average rev-vdW-DF2 put the 7 from the gas 0.56 eV (77%) too low, the 5 splittings on the surface 0.29 eV (31%) too low and the 3 recombinations 0.28 eV (22%) too high. In rev-vdW-DF2, 29 differences between them of over 0.2 eV (0.87 on average) were 58% off, and 86% had the right sign. So rev-vdW-DF2 missed our pass mark (0.2 eV and 25%, with differences under 50% off and 85% right in sign). RPBE met it. Trends between faces are barely tested. No measured case had a halogen, a precursor or a large ligand, or was on Mo or a silicide.", "A random 162 steps were searched again on PET-MAD alone, about three times as hard and from another seed. In rev-vdW-DF2 its top was over 0.1 eV lower (about 14% of a typical barrier) in 24, and that much higher in 11. Only 10 of the lower ones were converged saddles that lead to the products, and those were at most 0.5 eV lower.", "As a test of the program alone, VASP made r²SCAN+rVV10 single points on the same structures for 1099 steps of smaller fragments without spin. Its barriers differed from our DFT code's by a mean 0.004 eV (0.6% of their mean size), and by at most 0.03."], "outcome": "The top is a saddle that was converged on DFT's forces, with a negative curvature along its mode. DFT relaxations from its two sides gave the structures before and after it. Those could stop at 0.05 eV/Å, so either may be a shelf and no true minimum.", "top_above_the_reactants_eV": {"rev-vdW-DF2": 0.23, "r²SCAN+rVV10": 0.19, "optB88-vdW": 0.28, "RPBE": 0.37, "range": "0.18 eV, 67% of their mean size (0.09 eV without RPBE)"}, "reaction_energy_eV": {"rev-vdW-DF2": -0.06, "r²SCAN+rVV10": -0.22, "optB88-vdW": 0.01, "RPBE": 0.06, "range": "0.28 eV, of values near zero (0.23 eV without RPBE)", "signs": "differ, but only by RPBE's"}, "rates": {"about": "By transition-state theory, at kT/h over the highest in free energy of the top and the two sides, with no tunnelling, diffusion or count of equivalent paths. Where two fragments meet, a constant is per site, and is to be multiplied by both coverages. The adsorbate's atoms vibrate harmonically on a rigid slab, with imaginary modes and those under 50 cm⁻¹ raised to that, which understates the entropy of what is loosely bound.", "°C": [200, 300, 400], "forward": {"rev-vdW-DF2_zero_point_change_to_the_top_eV": -0.02, "rev-vdW-DF2_prefactor_over_the_top_at_300_°C_per_s": "5.6e+12", "log10_rate_constant_per_s": {"rev-vdW-DF2": [10.6, 11.0, 11.3], "r²SCAN+rVV10": [10.9, 11.3, 11.5], "optB88-vdW": [10.0, 10.5, 10.9], "RPBE": [9.0, 9.7, 10.2], "range": [1.9, 1.6, 1.3], "range_without_RPBE": [0.9, 0.8, 0.6]}}, "backward": {"rev-vdW-DF2_zero_point_change_to_the_top_eV": -0.01, "rev-vdW-DF2_prefactor_over_the_top_at_300_°C_per_s": "3.7e+12", "log10_rate_constant_per_s": {"rev-vdW-DF2": [9.7, 10.2, 10.5], "r²SCAN+rVV10": [8.3, 9.1, 9.6], "optB88-vdW": [9.8, 10.3, 10.7], "RPBE": [9.4, 9.9, 10.3], "range": [1.5, 1.2, 1.1], "range_without_RPBE": [1.5, 1.2, 1.1]}}}, "in_rev-vdW-DF2": {"apart": {"SiCl3*": "Si to 1 Cu; Cl to 1 Cu", "Cl*": "Cl to 3 Cu", "SiCl2*": "Si to 3 Cu"}, "along_the_path": {"before": {"eV_against_the_top_on_the_structures_mesh": -0.17, "parting_Si2–Cl4_Å": 2.16, "bonded": "Si to 3 Cu"}, "top": {"eV_against_the_top_on_the_structures_mesh": 0.0, "parting_Si2–Cl4_Å": 2.68, "bonded": "Si to 3 Cu; Cl to 2 Cu"}, "after": {"eV_against_the_top_on_the_structures_mesh": -0.25, "parting_Si2–Cl4_Å": 4.19, "bonded": "Si to 2 Cu; Cl to 3 Cu"}}, "at_the_top": {"bonds_to_the_slab_Å": {"Si2–Cu(s)": [2.34, 2.37, 2.84], "Cl4–Cu(s)": [2.48, 2.52]}, "own_bonds_Å": {"Cl1–Si2": 2.08, "Si2–Cl3": 2.08, "Si2–Cl4": 2.68}, "bader_charge_e": -0.35, "bader_charges_e": {"Cl1": -0.71, "Si2": 1.59, "Cl3": -0.71, "Cl4": -0.52}, "work_function_eV": {"clean": 5.02, "with_it": 5.23}, "d_band_centre_of_the_bonded_atoms_when_clean_eV": -2.44, "largest_move_of_a_slab_atom_Å": 0.06, "wavenumbers_cm-1": "87i 20 45 56 62 96 109 117 196 224 490 498", "structure_Å": "Cl1 0.00 0.00 3.32; Si2 -1.44 0.68 1.99; Cl3 -3.10 1.07 3.19; Cl4 -0.67 3.25 2.09; Cu(s) -1.89 -0.56 0.05; Cu(s) -3.21 1.65 -0.02; Cu(s) -0.62 1.61 -0.03; Cu(s) -1.92 3.88 0.04; Cu(s) 0.68 3.88 0.06"}}, "run_times": ["a search for a fragment's poses with the learned potential PET-MAD (68 atoms): 460 s on 16 vCPUs (AMD EPYC).", "a search for a step's saddles with the learned potential PET-MAD (68 atoms): 683 s on 16 vCPUs (AMD EPYC).", "rev-vdW-DF2 search for a saddle and its ends in our DFT code, with the learned potential PET-MAD choosing the steps, 2 runs (68 atoms): 397 to 569 s each on 16 vCPUs (AMD EPYC).", "rev-vdW-DF2 relaxation of a slab in our DFT code (64 atoms): 33 s on 16 vCPUs (AMD EPYC).", "rev-vdW-DF2 single point on a slab in our DFT code, with a search for lower electronic states, 3 runs (64 to 68 atoms): 61 to 559 s each on 16 vCPUs (AMD EPYC, Intel Xeon).", "r²SCAN+rVV10 single point on a slab in our DFT code, with a search for lower electronic states, 2 runs (64 to 68 atoms): 156 to 228 s each on 16 vCPUs (AMD EPYC).", "optB88-vdW single point on a slab in our DFT code, with a search for lower electronic states, 2 runs (64 to 68 atoms): 51 to 53 s each on 16 vCPUs (AMD EPYC).", "RPBE single point on a slab in our DFT code, with a search for lower electronic states, 2 runs (64 to 68 atoms): 42 to 86 s each on 16 vCPUs (AMD EPYC, Intel Xeon).", "searches for saddles and their ends with a learned potential, and not DFT (68 atoms): 15 s on one shared H100.", "rev-vdW-DF2 force constants of an adsorbate by finite differences in our DFT code (68 atoms): 583 s on 16 vCPUs (Intel Xeon)."]}